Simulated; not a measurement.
{"formula": "SrO", "space_group": "Fm-3m", "property": "relaxed structure and ground state", "method": {"name": "optB88-vdW", "program": "VASP 6.6.1", "in_general": "The crystal is relaxed with density functional theory in VASP, a plane-wave PAW code, using optB88-vdW, a nonlocal van der Waals functional, with spin. DFT starts from a learned potential's guess (PET-MAD or PET-OMat) where that lies near the starting structure, and from the starting structure too where the guess goes far. A few collinear magnetic orders are tried wherever a moment survives, and the relaxation keeps the starting symmetry unless such an order lowers it. All this is at 0 K, for perfectly ordered crystals, without zero-point energy, spin–orbit coupling or a Hubbard U. VASP gives the energies, forces and stresses, and our own optimiser moves the atoms and the cell, with the stress corrected for the finite cutoff."}, "structure": {"cell": {"a": 5.165}, "sites": [["Sr", "4a", 0, 0, 0], ["O", "4b", 0.5, 0.5, 0.5]], "relaxed_in": "optB88-vdW", "starting_structure": "a measured one from the Crystallography Open Database", "before_relaxation": {"space_group": "Fm-3m", "cell": {"a": 5.143}, "sites": [["Sr", "4a", 0, 0, 0], ["O", "4b", 0.5, 0.5, 0.5]]}}, "values": {"volume_Å3_per_atom": 17.22, "density_g_per_cm3": 5.0, "formation_energy_eV_per_atom": -3.064, "band_gap_eV": 3.36, "least_direct_gap_eV": 3.44, "magnetic_order": "none"}, "measured": ["Measured at 298 K: a = 5.161 Å (Verbraeken et al., Journal of Materials Chemistry, 2009; COD 7200689). The relaxed volume is 0.2% larger.", "The calculation began from the structure of COD 7102430 (Hayward, Chemical Communications, 2004, doi:10.1039/b312792c)."], "notes_on_the_results": {"notes": ["Relaxed SrO: space group Fm-3m, 2 atoms in the primitive cell, 17.22 Å³ per atom, 5.00 g/cm³", "Neighbours: Sr has 6 O at 2.58 Å [SrO₆ octahedron]. O has 6 Sr at 2.58 Å. The shortest Sr–Sr distance is 3.65 Å.", "Formation energy: −3.064 eV per atom, from fcc Sr (space group Fm-3m) and O₂ molecules.", "Magnetism: no moments survive from a start with parallel spins.", "Band gap (optB88-vdW): 3.36 eV, indirect, from Γ to X. The least direct gap is 3.44 eV, at X."]}, "run_times": {"this_calculation": ["VASP, optB88-vdW single point, 2 runs (2 atoms): 10 s (8×8×8 k-mesh) and 12 s (5×5×5 k-mesh, spin-polarised, light settings) on 16 vCPUs.", "The learned potential PET-OMat, finite-difference Hessian to precondition DFT's relaxation (2 atoms): 11 s on 4 vCPUs (AMD EPYC).", "VASP, optB88-vdW relaxation (2 atoms, 5×5×5 k-mesh, 3 steps): 23 s on 16 vCPUs (AMD EPYC).", "VASP, optB88-vdW single point with band energies (2 atoms, 7×7×7 k-mesh, bands at 91 k-points): 17 s on 16 vCPUs (AMD EPYC).", "Together these used 17 vCPU-minutes."]}}